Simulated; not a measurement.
{"material": "Sn on ZnTe(110)", "family": "semiconductors under one contact", "design": {"semiconductor": "ZnTe", "face": "(110)", "contact": "Sn"}, "name": "Sn on ZnTe(110)", "semiconductor": "ZnTe", "semiconductor_face": "(110)", "contact": "Sn", "contact_structure": "white tin", "contact_space_group": "I4_1/amd", "spin": "none, so any magnetic order is left out", "terminating_element": null, "segregated_element": null, "method": "Periodic cells of alternating semiconductor and contact, each with two interfaces and its own orientation of the contact, which takes the strain. The learned potential PET-MAD chose each cell's endings and arrangement. Our DFT code then relaxed all but the semiconductor's middle in r²SCAN (PAW, 480 eV). A barrier joins r²SCAN's Fermi level to the bulk's HSE06 band edges through the electrostatic potential in that middle, with spin–orbit coupling in the valence edge. It and the interface energy are means of the cell's two interfaces. The interface energy is against the bulk semiconductor and the strained contact, whose strain energy is the learned potential's, at the chemical potentials given, which are in the middle of any range that is left free, and against the pure element for any added atoms. That with no reservoir has each cell at the potentials that favour it least, of those that the two crystals allow. A relaxation has settled once its forces are under 0.12 eV/Å and the next step promises under 0.03 eV, or once they are under 0.35 eV/Å and two steps have gained under 0.03 eV.", "check_against_measurements": {"summary": "The calculated electron barriers were compared with 84 published values, for cleanly laid metals and a few silicides on 16 semiconductors, and their difference between two semiconductors under one contact was 0.42 eV off (root mean square), or 0.38 eV without two partly finished cases. Diamond, SiC, GaN and ZnO were then set aside, as their barriers had been 0.6 to 1.2 eV off in separate checks of changing the contact, and on the other eleven it was 0.30 eV off, against 0.58 eV for predicting none, with barriers that were 0.16 eV too low on average, and nearly 0.4 eV on ZnS, ZnTe and CdTe. The difference between two contacts on one III–V crystal was worse than predicting none, and so was that between two nitrides or other such compounds on Si or Ge. On Ge, counting a later comparison, six of the seven contacts that were calculated under 0.35 eV measure 0.49 to 0.60. The ordered alloys, InAs, GaSb, AlSb, AlP, BP, BAs, BeTe, CdSe, the polar faces of CdS, compound contacts on any of these but Si and Ge, hole barriers, interface energies and the effect of changing the face are unchecked.", "properties": {"electron barrier": {"bar": "missed, with an error in a change of 0.42 eV, against a bar of 0.40 and 1.50 for predicting no change, once two partly finished cases are counted", "least_change_taken_as_resolved": "0.45 eV"}}, "failed": {"a barrier's change between two contacts on one III–V crystal": "an error in a change of 0.22 eV, against a bar of 0.40 and 0.17 for predicting no change", "a barrier's change between two nitrides or other such compounds on Si or Ge": "an error in a change of 0.36 eV, against a bar of 0.40 and 0.26 for predicting no change"}}, "notes": ["every interface is clean and at 0 K; the search lets the outer 3 to 4 Å of each crystal mix, which for a reactive metal can take up most or all of the contact, as that may be only 11 Å thick", "the search is short and can miss the lowest arrangement, and the barriers have no image lowering or band bending", "the k-mesh is shifted to leave out the zone's centre, so states at a band's very edge aren't sampled; a negative barrier means that the Fermi level lies in the band, and its size is rough", "VASP supplied the band edges' small steps from the k-mesh to the true extrema, and the spin–orbit shift"], "caution": "Some of these results are doubtful; see the notes after them.", "electron_barrier_eV": 1.13, "hole_barrier_eV": 0.83, "hse06_band_gap_eV": 1.96, "interface_energy_J_per_m2": 0.46, "interface_energy_with_no_reservoir_J_per_m2": 0.68, "values_are": "means over the cells", "cells_without_a_result": 0, "barrier_standard_error_eV": 0.08, "barrier_standard_error_is": "from the difference between a cell's two interfaces", "chemical_potentials_against_the_elements_eV": {"Zn": -0.57, "Te": -0.57, "Sn": 0.0}, "cells": [{"contact_face": "(100)", "contact_strains_percent": [3.9, 1.8], "area_angstrom2": 79.3, "formula": "Sn33Te38Zn34", "electron_barrier_eV": 1.07, "hole_barrier_eV": 0.89, "interface_energy_J_per_m2": 0.42, "rough_electron_barriers_at_the_semiconductors_upper_and_lower_faces_from_the_field_in_its_middle_eV": [0.93, 1.2], "k_mesh": [4, 2, 1], "largest_force_eV_per_angstrom": 0.064, "relaxation_settled": true, "thickest_mixed_layer_angstrom": 0.0, "contact_atoms": 33, "contact_atoms_over_3.6_angstrom_from_the_semiconductors": 25, "structure_from_the_learned_potential": {"lattice_angstrom": [[0.0, 6.115, 0.0], [-12.971, 0.0, 0.0], [1.949, -1.28, 39.214]], "species": ["Sn", "Sn", "Sn", "Sn", "Sn", "Sn", "Sn", "Sn", "Sn", "Sn", "Sn", "Sn", "Te", "Te", "Te", "Zn", "Zn", "Te", "Te", "Zn", "Zn", "Te", "Te", "Zn", "Zn", "Te", "Te", "Zn", "Te", "Te", "Te", "Zn", "Zn", "Zn", "Te", "Te", "Te", "Zn", "Zn", "Zn", "Te", "Te", "Te", "Zn", "Zn", "Zn", "Te", "Te", "Te", "Zn", "Zn", "Zn", "Te", "Te", "Te", "Zn", "Zn", "Zn", "Te", "Te", "Te", "Zn", "Zn", "Zn", "Zn", "Te", "Te", "Zn", "Zn", "Te", "Zn", "Te", "Zn", "Te", "Zn", "Te", "Te", "Te", "Zn", "Zn", "Zn", "Te", "Te", "Sn", "Sn", "Te", "Sn", "Sn", "Sn", "Sn", "Sn", "Sn", "Sn", "Sn", "Sn", "Sn", "Sn", "Sn", "Sn", "Sn", "Sn", "Sn", "Sn", "Sn", "Sn"], "cartesian_positions_angstrom": [[-11.809, 3.21, -16.001], [-8.574, 3.027, -15.879], [-11.772, 6.289, -15.868], [-8.505, 6.177, -16.029], [-5.284, 3.235, -15.935], [-2.034, 3.192, -15.843], [-5.226, 6.31, -15.823], [-1.939, 6.25, -15.804], [-6.995, 4.031, -13.508], [-10.192, 4.065, -13.542], [-4.286, 5.953, -12.603], [-0.02, 5.948, -12.61], [-2.149, 1.882, -12.166], [-6.588, 1.567, -11.875], [-10.709, 1.607, -11.894], [-8.669, -0.17, -11.893], [-2.154, 3.057, -9.787], [-4.312, 4.633, -9.792], [-0.004, 4.641, -9.789], [-10.849, 3.063, -9.659], [-6.44, 3.059, -9.659], [-8.645, 4.552, -9.646], [-2.161, 1.55, -7.607], [-4.296, 6.104, -7.571], [-0.023, 6.108, -7.568], [-10.827, 1.513, -7.546], [-6.464, 1.511, -7.544], [-8.645, 6.142, -7.527], [0.0, 4.586, -5.405], [-8.647, 4.586, -5.405], [-4.324, 4.586, -5.405], [-10.809, 3.057, -5.405], [-6.486, 3.057, -5.405], [-2.162, 3.057, -5.405], [-10.809, 1.529, -3.243], [-6.486, 1.529, -3.243], [-2.162, 1.529, -3.243], [-8.647, 0.0, -3.243], [-4.324, 0.0, -3.243], [0.0, 0.0, -3.243], [-8.647, 4.586, -1.081], [-4.324, 4.586, -1.081], [0.0, 4.586, -1.081], [-6.486, 3.057, -1.081], [-2.162, 3.057, -1.081], [-10.809, 3.057, -1.081], [-6.486, 1.529, 1.081], [-2.162, 1.529, 1.081], [-10.809, 1.529, 1.081], [-4.324, 0.0, 1.081], [0.0, 0.0, 1.081], [-8.647, 0.0, 1.081], [-4.324, 4.586, 3.243], [0.0, 4.586, 3.243], [-8.647, 4.586, 3.243], [-2.162, 3.057, 3.243], [-10.809, 3.057, 3.243], [-6.486, 3.057, 3.243], [-2.162, 1.529, 5.405], [-10.809, 1.529, 5.405], [-6.486, 1.529, 5.405], [0.0, 0.0, 5.405], [-8.647, 0.0, 5.405], [-4.324, 0.0, 5.405], [-2.166, 3.062, 7.54], [-4.335, 4.576, 7.566], [-12.968, 4.571, 7.561], [-6.491, 3.035, 7.574], [-10.797, 3.058, 7.545], [-8.638, 4.583, 7.582], [-4.339, 0.029, 9.677], [-2.157, 1.512, 9.698], [-12.964, 6.118, 9.681], [-6.495, 1.549, 9.794], [-8.642, 6.117, 9.726], [-10.808, 1.511, 9.706], [-4.299, 4.565, 11.818], [-12.944, 4.555, 11.843], [-2.127, 3.005, 11.848], [-6.525, 3.059, 12.0], [-10.789, 2.986, 11.865], [-8.691, 4.598, 11.917], [-2.058, 1.707, 14.16], [-6.504, 1.786, 14.333], [-4.315, 6.04, 14.326], [-10.823, 1.709, 14.203], [-12.916, 5.853, 14.535], [-8.66, 5.926, 14.629], [-4.634, 3.662, 16.02], [-9.583, 4.93, 17.383], [-12.704, 5.047, 17.609], [-3.281, 1.86, 18.013], [-9.827, 1.904, 17.75], [-13.094, 2.005, 17.784], [-2.719, 5.07, 17.932], [-6.533, 4.961, 17.898], [-6.842, 1.775, 17.387], [-1.758, 4.992, 20.77], [-5.005, 4.978, 20.51], [-8.331, 4.964, 20.556], [-11.511, 5.003, 20.607], [-4.889, 1.945, 20.575], [-8.155, 1.926, 20.506], [-11.414, 1.95, 20.432], [-1.505, 1.961, 20.595]]}, "structure_relaxed_in_r2scan": {"lattice_angstrom": [[0.0, 6.115, 0.0], [-12.971, 0.0, 0.0], [1.976, -1.454, 39.115]], "species": ["Sn", "Sn", "Sn", "Sn", "Sn", "Sn", "Sn", "Sn", "Sn", "Sn", "Sn", "Sn", "Te", "Te", "Te", "Zn", "Zn", "Te", "Te", "Zn", "Zn", "Te", "Te", "Zn", "Zn", "Te", "Te", "Zn", "Te", "Te", "Te", "Zn", "Zn", "Zn", "Te", "Te", "Te", "Zn", "Zn", "Zn", "Te", "Te", "Te", "Zn", "Zn", "Zn", "Te", "Te", "Te", "Zn", "Zn", "Zn", "Te", "Te", "Te", "Zn", "Zn", "Zn", "Te", "Te", "Te", "Zn", "Zn", "Zn", "Zn", "Te", "Te", "Zn", "Zn", "Te", "Zn", "Te", "Zn", "Te", "Zn", "Te", "Te", "Te", "Zn", "Zn", "Zn", "Te", "Te", "Sn", "Sn", "Te", "Sn", "Sn", "Sn", "Sn", "Sn", "Sn", "Sn", "Sn", "Sn", "Sn", "Sn", "Sn", "Sn", "Sn", "Sn", "Sn", "Sn", "Sn", "Sn"], "cartesian_positions_angstrom": [[-11.895, 3.297, -15.971], [-8.515, 3.038, -15.796], [-11.858, 6.365, -15.706], [-8.611, 6.2, -16.004], [-5.217, 3.32, -15.856], [-2.005, 3.276, -15.748], [-5.278, 6.421, -15.765], [-1.961, 6.329, -15.721], [-6.927, 4.027, -13.473], [-10.213, 4.085, -13.545], [-4.282, 5.918, -12.665], [-0.008, 5.906, -12.641], [-2.14, 1.871, -12.214], [-6.577, 1.546, -11.907], [-10.699, 1.603, -11.933], [-8.659, -0.212, -11.911], [-2.146, 3.035, -9.806], [-4.303, 4.611, -9.794], [-0.0, 4.616, -9.765], [-10.856, 3.046, -9.681], [-6.426, 3.045, -9.682], [-8.641, 4.533, -9.649], [-2.16, 1.539, -7.599], [-4.295, 6.091, -7.596], [-0.021, 6.098, -7.583], [-10.823, 1.508, -7.544], [-6.462, 1.507, -7.546], [-8.644, 6.136, -7.55], [0.0, 4.586, -5.405], [-8.647, 4.586, -5.405], [-4.324, 4.586, -5.405], [-10.809, 3.057, -5.405], [-6.486, 3.057, -5.405], [-2.162, 3.057, -5.405], [-10.809, 1.529, -3.243], [-6.486, 1.529, -3.243], [-2.162, 1.529, -3.243], [-8.647, 0.0, -3.243], [-4.324, 0.0, -3.243], [0.0, 0.0, -3.243], [-8.647, 4.586, -1.081], [-4.324, 4.586, -1.081], [0.0, 4.586, -1.081], [-6.486, 3.057, -1.081], [-2.162, 3.057, -1.081], [-10.809, 3.057, -1.081], [-6.486, 1.529, 1.081], [-2.162, 1.529, 1.081], [-10.809, 1.529, 1.081], [-4.324, 0.0, 1.081], [0.0, 0.0, 1.081], [-8.647, 0.0, 1.081], [-4.324, 4.586, 3.243], [0.0, 4.586, 3.243], [-8.647, 4.586, 3.243], [-2.162, 3.057, 3.243], [-10.809, 3.057, 3.243], [-6.486, 3.057, 3.243], [-2.162, 1.529, 5.405], [-10.809, 1.529, 5.405], [-6.486, 1.529, 5.405], [0.0, 0.0, 5.405], [-8.647, 0.0, 5.405], [-4.324, 0.0, 5.405], [-2.175, 3.07, 7.552], [-4.343, 4.591, 7.57], [-12.979, 4.581, 7.554], [-6.494, 3.037, 7.595], [-10.806, 3.074, 7.548], [-8.64, 4.592, 7.571], [-4.357, 0.051, 9.693], [-2.174, 1.535, 9.707], [-12.987, 6.123, 9.694], [-6.504, 1.578, 9.829], [-8.644, 6.138, 9.719], [-10.824, 1.514, 9.678], [-4.319, 4.606, 11.835], [-12.974, 4.582, 11.847], [-2.146, 3.025, 11.88], [-6.53, 3.096, 12.072], [-10.85, 2.984, 11.846], [-8.724, 4.581, 11.853], [-2.076, 1.729, 14.189], [-6.476, 1.936, 14.468], [-4.359, 6.101, 14.332], [-10.835, 1.729, 14.163], [-12.921, 5.866, 14.577], [-8.615, 6.003, 14.47], [-4.531, 3.794, 16.125], [-9.473, 4.844, 17.063], [-12.474, 5.038, 17.679], [-3.126, 1.814, 18.09], [-9.879, 1.778, 17.773], [-13.044, 1.978, 17.65], [-2.487, 4.972, 17.945], [-6.614, 4.918, 17.932], [-6.946, 1.803, 17.477], [-1.722, 4.941, 20.804], [-5.031, 4.952, 20.493], [-8.354, 4.896, 20.582], [-11.467, 4.96, 20.64], [-4.946, 1.913, 20.583], [-8.23, 1.858, 20.552], [-11.438, 1.915, 20.356], [-1.462, 1.882, 20.604]]}}, {"contact_face": "(101)", "contact_strains_percent": [3.9, -3.1], "area_angstrom2": 79.3, "formula": "Sn32Te36Zn31", "electron_barrier_eV": 1.0, "hole_barrier_eV": 0.96, "interface_energy_J_per_m2": 0.44, "rough_electron_barriers_at_the_semiconductors_upper_and_lower_faces_from_the_field_in_its_middle_eV": [0.94, 1.05], "k_mesh": [4, 2, 1], "largest_force_eV_per_angstrom": 0.105, "relaxation_settled": true, "thickest_mixed_layer_angstrom": 0.0, "contact_atoms": 32, "contact_atoms_over_3.6_angstrom_from_the_semiconductors": 24, "structure_from_the_learned_potential": {"lattice_angstrom": [[0.0, 6.115, 0.0], [-12.971, 0.0, 0.0], [-2.323, 2.71, 37.65]], "species": ["Sn", "Sn", "Sn", "Sn", "Sn", "Sn", "Sn", "Sn", "Sn", "Sn", "Sn", "Te", "Te", "Te", "Zn", "Zn", "Zn", "Zn", "Te", "Te", "Te", "Te", "Te", "Te", "Zn", "Zn", "Zn", "Te", "Te", "Te", "Zn", "Zn", "Zn", "Te", "Te", "Te", "Zn", "Zn", "Zn", "Te", "Te", "Te", "Zn", "Zn", "Zn", "Te", "Te", "Te", "Zn", "Zn", "Zn", "Te", "Te", "Te", "Zn", "Zn", "Zn", "Te", "Te", "Te", "Zn", "Zn", "Zn", "Zn", "Zn", "Zn", "Te", "Te", "Te", "Zn", "Zn", "Zn", "Te", "Te", "Te", "Te", "Te", "Te", "Sn", "Sn", "Sn", "Sn", "Sn", "Sn", "Sn", "Sn", "Sn", "Sn", "Sn", "Sn", "Sn", "Sn", "Sn", "Sn", "Sn", "Sn", "Sn", "Sn", "Sn"], "cartesian_positions_angstrom": [[-2.619, -0.234, -15.814], [-6.061, 2.706, -15.631], [-6.073, -0.221, -15.784], [-12.362, 2.73, -15.719], [-2.457, 2.673, -15.454], [-9.244, 5.75, -15.582], [-9.171, 2.723, -15.69], [-12.38, 5.755, -15.587], [-4.336, 4.397, -13.865], [-8.676, 5.989, -12.41], [-12.932, 5.975, -12.416], [-10.814, 1.841, -12.058], [-2.212, 1.659, -12.034], [-6.429, 1.676, -12.039], [-4.33, 0.078, -11.76], [-6.5, 3.03, -9.755], [-2.147, 3.037, -9.758], [-10.808, 3.059, -9.706], [-8.652, 4.61, -9.728], [-12.967, 4.61, -9.73], [-4.325, 4.568, -9.687], [-6.486, 1.534, -7.578], [-2.162, 1.536, -7.582], [-10.81, 1.528, -7.572], [-8.64, 6.131, -7.543], [-4.323, 6.119, -7.542], [-0.007, 6.132, -7.543], [0.0, 4.586, -5.405], [-8.647, 4.586, -5.405], [-4.324, 4.586, -5.405], [-10.809, 3.057, -5.405], [-6.486, 3.057, -5.405], [-2.162, 3.057, -5.405], [-10.809, 1.529, -3.243], [-6.486, 1.529, -3.243], [-2.162, 1.529, -3.243], [-8.647, 0.0, -3.243], [-4.324, 0.0, -3.243], [0.0, 0.0, -3.243], [-8.647, 4.586, -1.081], [-4.324, 4.586, -1.081], [0.0, 4.586, -1.081], [-6.486, 3.057, -1.081], [-2.162, 3.057, -1.081], [-10.809, 3.057, -1.081], [-6.486, 1.529, 1.081], [-2.162, 1.529, 1.081], [-10.809, 1.529, 1.081], [-4.324, 0.0, 1.081], [0.0, 0.0, 1.081], [-8.647, 0.0, 1.081], [-4.324, 4.586, 3.243], [0.0, 4.586, 3.243], [-8.647, 4.586, 3.243], [-2.162, 3.057, 3.243], [-10.809, 3.057, 3.243], [-6.486, 3.057, 3.243], [-2.162, 1.529, 5.405], [-10.809, 1.529, 5.405], [-6.486, 1.529, 5.405], [0.0, 0.0, 5.405], [-8.647, 0.0, 5.405], [-4.324, 0.0, 5.405], [-6.486, 3.082, 7.528], [-2.163, 3.062, 7.547], [-10.807, 3.06, 7.55], [-0.0, 4.572, 7.561], [-8.651, 4.587, 7.575], [-4.323, 4.587, 7.575], [-8.648, 6.088, 9.738], [-4.322, 6.098, 9.729], [-0.0, 6.062, 9.72], [-2.154, 1.522, 9.725], [-10.818, 1.513, 9.727], [-6.489, 1.556, 9.7], [0.002, 4.613, 11.972], [-8.693, 4.851, 12.071], [-4.298, 4.906, 12.078], [-6.475, 2.989, 12.3], [-2.23, 2.785, 12.439], [-10.77, 2.742, 12.455], [-6.668, 0.855, 14.617], [-0.154, 0.844, 14.395], [-8.427, 2.445, 16.467], [-1.862, 2.506, 16.377], [-4.93, 2.463, 16.508], [-11.396, 5.449, 16.405], [-11.484, 2.498, 16.379], [-4.938, 5.411, 16.624], [-1.883, 5.465, 16.41], [-8.317, 5.391, 16.715], [-10.009, 5.489, 19.263], [-0.17, 2.426, 19.106], [-3.41, 5.498, 19.308], [-6.66, 2.42, 19.18], [-6.632, 5.502, 19.392], [-9.962, 2.378, 19.224], [-0.195, 5.496, 19.064], [-3.32, 2.388, 19.22]]}, "structure_relaxed_in_r2scan": {"lattice_angstrom": [[0.0, 6.115, 0.0], [-12.971, 0.0, 0.0], [-2.299, 2.469, 37.717]], "species": ["Sn", "Sn", "Sn", "Sn", "Sn", "Sn", "Sn", "Sn", "Sn", "Sn", "Sn", "Te", "Te", "Te", "Zn", "Zn", "Zn", "Zn", "Te", "Te", "Te", "Te", "Te", "Te", "Zn", "Zn", "Zn", "Te", "Te", "Te", "Zn", "Zn", "Zn", "Te", "Te", "Te", "Zn", "Zn", "Zn", "Te", "Te", "Te", "Zn", "Zn", "Zn", "Te", "Te", "Te", "Zn", "Zn", "Zn", "Te", "Te", "Te", "Zn", "Zn", "Zn", "Te", "Te", "Te", "Zn", "Zn", "Zn", "Zn", "Zn", "Zn", "Te", "Te", "Te", "Zn", "Zn", "Zn", "Te", "Te", "Te", "Te", "Te", "Te", "Sn", "Sn", "Sn", "Sn", "Sn", "Sn", "Sn", "Sn", "Sn", "Sn", "Sn", "Sn", "Sn", "Sn", "Sn", "Sn", "Sn", "Sn", "Sn", "Sn", "Sn"], "cartesian_positions_angstrom": [[-2.498, 0.221, -15.753], [-6.223, 2.983, -15.714], [-6.411, -0.049, -16.183], [-12.461, 3.061, -15.947], [-2.049, 2.775, -14.469], [-9.428, 6.107, -15.537], [-9.261, 3.087, -15.844], [-12.446, 6.073, -15.694], [-4.253, 4.611, -14.185], [-8.634, 5.96, -12.429], [-12.85, 5.8, -12.421], [-10.803, 1.767, -12.059], [-2.161, 1.451, -11.829], [-6.435, 1.674, -12.06], [-4.434, -0.074, -11.96], [-6.5, 2.981, -9.776], [-2.136, 3.082, -9.702], [-10.782, 2.988, -9.722], [-8.64, 4.568, -9.726], [-12.926, 4.568, -9.677], [-4.337, 4.556, -9.747], [-6.478, 1.519, -7.568], [-2.169, 1.52, -7.564], [-10.792, 1.509, -7.548], [-8.628, 6.105, -7.573], [-4.329, 6.087, -7.592], [0.003, 6.136, -7.547], [0.0, 4.586, -5.405], [-8.647, 4.586, -5.405], [-4.324, 4.586, -5.405], [-10.809, 3.057, -5.405], [-6.486, 3.057, -5.405], [-2.162, 3.057, -5.405], [-10.809, 1.529, -3.243], [-6.486, 1.529, -3.243], [-2.162, 1.529, -3.243], [-8.647, 0.0, -3.243], [-4.324, 0.0, -3.243], [0.0, 0.0, -3.243], [-8.647, 4.586, -1.081], [-4.324, 4.586, -1.081], [0.0, 4.586, -1.081], [-6.486, 3.057, -1.081], [-2.162, 3.057, -1.081], [-10.809, 3.057, -1.081], [-6.486, 1.529, 1.081], [-2.162, 1.529, 1.081], [-10.809, 1.529, 1.081], [-4.324, 0.0, 1.081], [0.0, 0.0, 1.081], [-8.647, 0.0, 1.081], [-4.324, 4.586, 3.243], [0.0, 4.586, 3.243], [-8.647, 4.586, 3.243], [-2.162, 3.057, 3.243], [-10.809, 3.057, 3.243], [-6.486, 3.057, 3.243], [-2.162, 1.529, 5.405], [-10.809, 1.529, 5.405], [-6.486, 1.529, 5.405], [0.0, 0.0, 5.405], [-8.647, 0.0, 5.405], [-4.324, 0.0, 5.405], [-6.465, 3.076, 7.545], [-2.157, 3.042, 7.58], [-10.792, 3.065, 7.555], [0.006, 4.562, 7.542], [-8.63, 4.586, 7.573], [-4.305, 4.587, 7.577], [-8.613, 6.087, 9.75], [-4.306, 6.052, 9.782], [0.027, 6.05, 9.711], [-2.134, 1.491, 9.74], [-10.791, 1.502, 9.684], [-6.45, 1.544, 9.697], [0.072, 4.621, 11.944], [-8.607, 4.953, 12.118], [-4.248, 4.799, 12.108], [-6.485, 2.952, 12.33], [-2.101, 2.752, 12.462], [-10.667, 2.79, 12.381], [-6.215, 0.919, 14.794], [0.243, 1.081, 14.253], [-8.083, 2.687, 16.249], [-1.491, 2.362, 16.371], [-4.353, 2.75, 16.099], [-11.295, 5.406, 16.233], [-10.961, 2.534, 16.15], [-4.212, 5.667, 16.726], [-1.456, 5.276, 15.823], [-8.161, 5.668, 17.048], [-10.537, 5.59, 19.119], [-0.968, 2.451, 19.231], [-3.938, 5.535, 19.618], [-7.305, 2.407, 18.999], [-6.847, 5.439, 19.654], [-10.991, 2.542, 19.125], [-0.543, 5.564, 18.61], [-4.335, 2.432, 19.104]]}}, {"contact_face": "(110)", "contact_strains_percent": [2.8, -3.0], "area_angstrom2": 105.8, "formula": "Sn64Te49Zn47", "electron_barrier_eV": 1.25, "hole_barrier_eV": 0.71, "interface_energy_J_per_m2": 0.53, "rough_electron_barriers_at_the_semiconductors_upper_and_lower_faces_from_the_field_in_its_middle_eV": [0.95, 1.55], "k_mesh": [4, 2, 1], "largest_force_eV_per_angstrom": 0.057, "relaxation_settled": true, "thickest_mixed_layer_angstrom": 0.0, "contact_atoms": 64, "contact_atoms_over_3.6_angstrom_from_the_semiconductors": 50, "structure_from_the_learned_potential": {"lattice_angstrom": [[8.647, 0.0, 0.0], [0.0, 12.229, 0.0], [2.167, 3.796, 44.106]], "species": ["Sn", "Sn", "Sn", "Sn", "Sn", "Sn", "Sn", "Sn", "Sn", "Sn", "Sn", "Sn", "Sn", "Sn", "Sn", "Sn", "Zn", "Te", "Te", "Te", "Te", "Zn", "Zn", "Te", "Zn", "Zn", "Te", "Te", "Te", "Zn", "Zn", "Zn", "Zn", "Te", "Te", "Zn", "Te", "Zn", "Te", "Te", "Te", "Te", "Te", "Zn", "Zn", "Zn", "Zn", "Te", "Te", "Te", "Te", "Zn", "Zn", "Zn", "Zn", "Te", "Te", "Te", "Te", "Zn", "Zn", "Zn", "Zn", "Te", "Te", "Te", "Te", "Zn", "Zn", "Zn", "Zn", "Te", "Te", "Te", "Te", "Zn", "Zn", "Zn", "Zn", "Te", "Te", "Te", "Te", "Zn", "Zn", "Zn", "Zn", "Te", "Zn", "Te", "Zn", "Zn", "Te", "Zn", "Te", "Zn", "Te", "Zn", "Zn", "Zn", "Te", "Te", "Te", "Te", "Zn", "Te", "Te", "Te", "Zn", "Zn", "Zn", "Sn", "Te", "Sn", "Sn", "Sn", "Sn", "Sn", "Sn", "Sn", "Sn", "Sn", "Sn", "Sn", "Sn", "Sn", "Sn", "Sn", "Sn", "Sn", "Sn", "Sn", "Sn", "Sn", "Sn", "Sn", "Sn", "Sn", "Sn", "Sn", "Sn", "Sn", "Sn", "Sn", "Sn", "Sn", "Sn", "Sn", "Sn", "Sn", "Sn", "Sn", "Sn", "Sn", "Sn", "Sn", "Sn", "Sn", "Sn", "Sn"], "cartesian_positions_angstrom": [[4.991, 4.988, -16.785], [0.649, 5.016, -16.733], [3.806, 7.701, -16.245], [8.1, 7.672, -16.177], [1.901, 1.377, -16.575], [6.141, 0.909, -16.112], [7.584, 10.584, -17.109], [2.937, 10.861, -16.492], [-0.645, 11.114, -14.223], [1.558, 8.956, -14.576], [6.024, 8.743, -14.423], [4.71, 11.348, -14.189], [2.346, 2.809, -14.107], [6.654, 2.893, -14.072], [4.474, 4.659, -13.986], [0.21, 4.639, -13.94], [4.392, 0.159, -11.737], [2.042, 1.27, -11.776], [6.713, 1.371, -11.686], [2.166, 7.78, -11.882], [6.453, 7.675, -11.765], [8.681, 6.21, -11.836], [4.281, 6.169, -11.834], [8.646, 10.816, -9.86], [2.147, 3.002, -9.769], [6.483, 3.086, -9.707], [4.335, 10.708, -9.698], [4.286, 4.573, -9.736], [0.013, 4.61, -9.729], [6.569, 9.303, -9.604], [2.081, 9.299, -9.652], [8.645, 12.167, -7.62], [4.314, 6.109, -7.563], [2.142, 1.528, -7.563], [2.168, 7.652, -7.575], [4.322, 0.029, -7.547], [6.498, 1.536, -7.555], [0.015, 6.124, -7.548], [6.485, 7.626, -7.562], [0.0, 10.701, -5.405], [0.0, 4.586, -5.405], [4.324, 10.701, -5.405], [4.324, 4.586, -5.405], [2.162, 3.057, -5.405], [2.162, 9.172, -5.405], [6.486, 3.057, -5.405], [6.486, 9.172, -5.405], [2.162, 1.529, -3.243], [2.162, 7.643, -3.243], [6.486, 1.529, -3.243], [6.486, 7.643, -3.243], [4.324, 6.115, -3.243], [4.324, 0.0, -3.243], [0.0, 6.115, -3.243], [0.0, 0.0, -3.243], [4.324, 4.586, -1.081], [4.324, 10.701, -1.081], [0.0, 4.586, -1.081], [0.0, 10.701, -1.081], [6.486, 9.172, -1.081], [6.486, 3.057, -1.081], [2.162, 9.172, -1.081], [2.162, 3.057, -1.081], [6.486, 7.643, 1.081], [6.486, 1.529, 1.081], [2.162, 7.643, 1.081], [2.162, 1.529, 1.081], [0.0, 0.0, 1.081], [0.0, 6.115, 1.081], [4.324, 0.0, 1.081], [4.324, 6.115, 1.081], [0.0, 10.701, 3.243], [0.0, 4.586, 3.243], [4.324, 10.701, 3.243], [4.324, 4.586, 3.243], [2.162, 3.057, 3.243], [2.162, 9.172, 3.243], [6.486, 3.057, 3.243], [6.486, 9.172, 3.243], [2.162, 1.529, 5.405], [2.162, 7.643, 5.405], [6.486, 1.529, 5.405], [6.486, 7.643, 5.405], [4.324, 6.115, 5.405], [4.324, 0.0, 5.405], [0.0, 6.115, 5.405], [0.0, 0.0, 5.405], [4.328, 4.566, 7.562], [2.165, 9.2, 7.523], [8.647, 4.558, 7.547], [2.169, 3.031, 7.57], [6.49, 9.166, 7.561], [8.641, 10.707, 7.582], [6.484, 3.028, 7.571], [4.336, 10.702, 7.577], [4.332, 6.139, 9.664], [2.171, 7.653, 9.665], [4.344, -0.009, 9.732], [8.635, 0.008, 9.732], [0.004, 6.16, 9.623], [6.488, 7.662, 9.765], [2.172, 1.494, 9.757], [6.48, 1.537, 9.787], [4.299, 4.621, 11.821], [2.17, 9.111, 11.83], [4.337, 10.644, 11.907], [8.644, 10.638, 11.886], [0.042, 4.529, 11.705], [6.488, 9.078, 12.025], [2.214, 3.008, 11.931], [6.458, 3.104, 11.947], [4.226, 5.891, 14.524], [2.096, 7.86, 14.11], [2.222, 1.636, 14.218], [6.514, 1.734, 14.21], [6.468, 7.724, 14.35], [4.407, 12.11, 14.451], [-0.002, 12.168, 14.37], [8.687, 5.833, 14.26], [2.054, 4.372, 15.835], [4.57, 7.757, 17.269], [8.389, 10.86, 16.885], [4.137, 10.581, 16.872], [5.746, 4.857, 17.39], [1.591, 6.502, 17.844], [6.902, 2.107, 17.061], [-0.832, 8.067, 16.957], [2.38, 1.814, 17.271], [1.961, 11.328, 18.603], [2.09, 8.609, 19.82], [6.189, 11.717, 18.54], [0.265, 2.504, 19.221], [3.641, 5.145, 19.518], [6.379, 8.534, 19.6], [4.659, 2.227, 19.102], [7.884, 5.365, 19.387], [7.921, 12.448, 20.926], [-0.152, 9.538, 21.486], [3.38, 12.437, 21.149], [6.449, 3.331, 21.422], [0.975, 6.24, 21.665], [4.24, 9.488, 21.557], [2.274, 3.293, 21.409], [5.472, 6.315, 21.439], [1.908, 9.872, 23.715], [3.288, 6.993, 23.461], [6.284, 9.949, 23.688], [1.204, 13.005, 23.193], [4.241, 3.876, 23.605], [7.434, 7.052, 23.56], [5.764, 12.978, 22.986], [0.002, 3.693, 23.456], [8.398, 11.027, 25.558], [0.769, 7.697, 25.704], [4.083, 10.904, 25.537], [7.194, 1.564, 25.618], [1.805, 4.875, 25.668], [5.019, 7.55, 25.839], [3.323, 1.523, 25.22], [6.433, 4.773, 25.552]]}, "structure_relaxed_in_r2scan": {"lattice_angstrom": [[8.647, 0.0, 0.0], [0.0, 12.229, 0.0], [2.226, 3.707, 44.131]], "species": ["Sn", "Sn", "Sn", "Sn", "Sn", "Sn", "Sn", "Sn", "Sn", "Sn", "Sn", "Sn", "Sn", "Sn", "Sn", "Sn", "Zn", "Te", "Te", "Te", "Te", "Zn", "Zn", "Te", "Zn", "Zn", "Te", "Te", "Te", "Zn", "Zn", "Zn", "Zn", "Te", "Te", "Zn", "Te", "Zn", "Te", "Te", "Te", "Te", "Te", "Zn", "Zn", "Zn", "Zn", "Te", "Te", "Te", "Te", "Zn", "Zn", "Zn", "Zn", "Te", "Te", "Te", "Te", "Zn", "Zn", "Zn", "Zn", "Te", "Te", "Te", "Te", "Zn", "Zn", "Zn", "Zn", "Te", "Te", "Te", "Te", "Zn", "Zn", "Zn", "Zn", "Te", "Te", "Te", "Te", "Zn", "Zn", "Zn", "Zn", "Te", "Zn", "Te", "Zn", "Zn", "Te", "Zn", "Te", "Zn", "Te", "Zn", "Zn", "Zn", "Te", "Te", "Te", "Te", "Zn", "Te", "Te", "Te", "Zn", "Zn", "Zn", "Sn", "Te", "Sn", "Sn", "Sn", "Sn", "Sn", "Sn", "Sn", "Sn", "Sn", "Sn", "Sn", "Sn", "Sn", "Sn", "Sn", "Sn", "Sn", "Sn", "Sn", "Sn", "Sn", "Sn", "Sn", "Sn", "Sn", "Sn", "Sn", "Sn", "Sn", "Sn", "Sn", "Sn", "Sn", "Sn", "Sn", "Sn", "Sn", "Sn", "Sn", "Sn", "Sn", "Sn", "Sn", "Sn", "Sn", "Sn", "Sn"], "cartesian_positions_angstrom": [[4.958, 5.003, -16.768], [0.627, 5.06, -16.718], [3.765, 7.724, -16.272], [8.084, 7.73, -16.168], [1.869, 1.387, -16.562], [6.145, 0.919, -16.132], [7.567, 10.577, -17.18], [2.953, 10.862, -16.522], [-0.646, 11.16, -14.276], [1.537, 9.004, -14.531], [5.995, 8.726, -14.408], [4.706, 11.341, -14.208], [2.362, 2.799, -14.094], [6.686, 2.88, -14.074], [4.503, 4.615, -13.973], [0.24, 4.62, -13.932], [4.421, 0.183, -11.729], [2.046, 1.244, -11.781], [6.762, 1.354, -11.696], [2.171, 7.765, -11.864], [6.458, 7.667, -11.754], [8.683, 6.206, -11.845], [4.286, 6.161, -11.846], [8.653, 10.804, -9.839], [2.15, 2.994, -9.783], [6.49, 3.087, -9.726], [4.343, 10.706, -9.697], [4.29, 4.562, -9.741], [0.02, 4.605, -9.731], [6.573, 9.303, -9.588], [2.09, 9.296, -9.641], [8.645, 12.172, -7.624], [4.316, 6.104, -7.576], [2.143, 1.528, -7.56], [2.174, 7.646, -7.565], [4.325, 0.034, -7.562], [6.501, 1.54, -7.556], [0.019, 6.124, -7.559], [6.486, 7.619, -7.552], [0.0, 10.701, -5.405], [0.0, 4.586, -5.405], [4.324, 10.701, -5.405], [4.324, 4.586, -5.405], [2.162, 3.057, -5.405], [2.162, 9.172, -5.405], [6.486, 3.057, -5.405], [6.486, 9.172, -5.405], [2.162, 1.529, -3.243], [2.162, 7.643, -3.243], [6.486, 1.529, -3.243], [6.486, 7.643, -3.243], [4.324, 6.115, -3.243], [4.324, 0.0, -3.243], [0.0, 6.115, -3.243], [0.0, 0.0, -3.243], [4.324, 4.586, -1.081], [4.324, 10.701, -1.081], [0.0, 4.586, -1.081], [0.0, 10.701, -1.081], [6.486, 9.172, -1.081], [6.486, 3.057, -1.081], [2.162, 9.172, -1.081], [2.162, 3.057, -1.081], [6.486, 7.643, 1.081], [6.486, 1.529, 1.081], [2.162, 7.643, 1.081], [2.162, 1.529, 1.081], [0.0, 0.0, 1.081], [0.0, 6.115, 1.081], [4.324, 0.0, 1.081], [4.324, 6.115, 1.081], [0.0, 10.701, 3.243], [0.0, 4.586, 3.243], [4.324, 10.701, 3.243], [4.324, 4.586, 3.243], [2.162, 3.057, 3.243], [2.162, 9.172, 3.243], [6.486, 3.057, 3.243], [6.486, 9.172, 3.243], [2.162, 1.529, 5.405], [2.162, 7.643, 5.405], [6.486, 1.529, 5.405], [6.486, 7.643, 5.405], [4.324, 6.115, 5.405], [4.324, 0.0, 5.405], [0.0, 6.115, 5.405], [0.0, 0.0, 5.405], [4.326, 4.568, 7.558], [2.162, 9.206, 7.528], [8.646, 4.56, 7.542], [2.167, 3.034, 7.58], [6.489, 9.171, 7.566], [8.639, 10.713, 7.582], [6.482, 3.03, 7.582], [4.335, 10.706, 7.577], [4.331, 6.14, 9.671], [2.168, 7.653, 9.661], [4.341, -0.004, 9.741], [8.631, 0.019, 9.741], [-0.003, 6.164, 9.625], [6.485, 7.663, 9.758], [2.172, 1.498, 9.758], [6.475, 1.541, 9.79], [4.296, 4.623, 11.828], [2.165, 9.107, 11.835], [4.332, 10.648, 11.906], [8.641, 10.642, 11.88], [0.036, 4.52, 11.694], [6.482, 9.079, 12.023], [2.21, 3.006, 11.946], [6.447, 3.102, 11.969], [4.243, 5.884, 14.556], [2.076, 7.861, 14.116], [2.213, 1.644, 14.227], [6.512, 1.712, 14.202], [6.445, 7.752, 14.345], [4.384, 12.118, 14.447], [0.007, 12.156, 14.362], [8.665, 5.844, 14.245], [2.029, 4.384, 15.864], [4.498, 7.801, 17.3], [8.369, 10.831, 16.874], [4.085, 10.613, 16.874], [5.762, 4.908, 17.396], [1.538, 6.53, 17.842], [6.89, 2.166, 17.034], [-0.908, 8.061, 16.979], [2.399, 1.812, 17.273], [1.903, 11.334, 18.619], [2.091, 8.578, 19.876], [6.167, 11.704, 18.524], [0.24, 2.531, 19.209], [3.636, 5.179, 19.5], [6.317, 8.608, 19.598], [4.693, 2.25, 19.1], [7.903, 5.362, 19.379], [7.933, 12.444, 20.912], [-0.183, 9.528, 21.502], [3.403, 12.441, 21.084], [6.444, 3.33, 21.485], [0.985, 6.211, 21.721], [4.21, 9.534, 21.628], [2.29, 3.299, 21.385], [5.536, 6.291, 21.414], [1.879, 9.872, 23.713], [3.31, 6.924, 23.458], [6.288, 9.968, 23.707], [1.253, 12.946, 23.159], [4.237, 3.905, 23.592], [7.436, 7.108, 23.561], [5.774, 12.931, 22.946], [0.037, 3.656, 23.443], [8.369, 10.984, 25.618], [0.794, 7.694, 25.689], [4.072, 10.85, 25.566], [7.224, 1.528, 25.55], [1.854, 4.877, 25.646], [5.044, 7.483, 25.86], [3.396, 1.521, 25.196], [6.47, 4.76, 25.581]]}}, {"contact_face": "(110)", "contact_strains_percent": [3.9, -4.0], "area_angstrom2": 52.9, "formula": "Sn30Te26Zn23", "electron_barrier_eV": 1.2, "hole_barrier_eV": 0.76, "interface_energy_J_per_m2": 0.46, "k_mesh": [4, 4, 1], "largest_force_eV_per_angstrom": 0.059, "relaxation_settled": true, "thickest_mixed_layer_angstrom": 0.0, "contact_atoms": 30, "contact_atoms_over_3.6_angstrom_from_the_semiconductors": 24, "structure_from_the_learned_potential": {"lattice_angstrom": [[0.0, 6.115, 0.0], [-8.647, 0.0, 0.0], [-3.309, 2.324, 44.362]], "species": ["Sn", "Sn", "Sn", "Sn", "Sn", "Sn", "Sn", "Te", "Te", "Zn", "Te", "Zn", "Zn", "Te", "Te", "Zn", "Te", "Zn", "Te", "Zn", "Te", "Zn", "Te", "Te", "Zn", "Zn", "Te", "Te", "Zn", "Zn", "Te", "Te", "Zn", "Zn", "Te", "Te", "Zn", "Zn", "Te", "Te", "Zn", "Zn", "Te", "Te", "Zn", "Zn", "Zn", "Te", "Zn", "Te", "Zn", "Zn", "Te", "Te", "Te", "Te", "Sn", "Sn", "Sn", "Sn", "Sn", "Sn", "Sn", "Sn", "Sn", "Sn", "Sn", "Sn", "Sn", "Sn", "Sn", "Sn", "Sn", "Sn", "Sn", "Sn", "Sn", "Sn", "Sn"], "cartesian_positions_angstrom": [[-0.839, 7.159, -18.391], [-5.043, 5.617, -18.296], [-0.748, 4.11, -18.234], [-5.19, 2.688, -18.177], [-4.198, 0.488, -15.727], [-1.38, 1.185, -15.57], [-6.343, 2.411, -14.968], [-0.082, 5.047, -14.301], [-4.31, 4.346, -13.952], [-1.909, 3.201, -13.914], [-6.491, 1.546, -11.978], [-8.664, 6.151, -11.902], [-4.381, 6.089, -11.839], [-2.192, 1.552, -11.814], [-8.644, 4.584, -9.768], [-6.48, 3.057, -9.769], [-4.328, 4.592, -9.682], [-2.166, 3.074, -9.662], [-6.497, 1.54, -7.592], [-8.637, 6.094, -7.577], [-2.154, 1.514, -7.546], [-4.337, 6.137, -7.535], [-4.324, 4.586, -5.405], [0.0, 4.586, -5.405], [-2.162, 3.057, -5.405], [-6.486, 3.057, -5.405], [-2.162, 1.529, -3.243], [-6.486, 1.529, -3.243], [0.0, 0.0, -3.243], [-4.324, 0.0, -3.243], [0.0, 4.586, -1.081], [-4.324, 4.586, -1.081], [-6.486, 3.057, -1.081], [-2.162, 3.057, -1.081], [-6.486, 1.529, 1.081], [-2.162, 1.529, 1.081], [-4.324, 0.0, 1.081], [0.0, 0.0, 1.081], [-4.324, 4.586, 3.243], [0.0, 4.586, 3.243], [-2.162, 3.057, 3.243], [-6.486, 3.057, 3.243], [-2.162, 1.529, 5.405], [-6.486, 1.529, 5.405], [0.0, 0.0, 5.405], [-4.324, 0.0, 5.405], [-6.47, 3.057, 7.554], [-4.323, 4.591, 7.581], [-2.17, 3.067, 7.552], [0.004, 4.573, 7.554], [-4.328, 6.076, 9.759], [0.025, 6.162, 9.637], [-6.465, 1.557, 9.738], [-2.169, 1.539, 9.734], [0.015, 4.662, 11.899], [-4.315, 4.95, 12.143], [-6.397, 2.86, 12.554], [-2.242, 2.835, 12.475], [-8.696, 6.899, 13.904], [-6.421, 3.437, 15.799], [-10.851, 2.338, 15.898], [-6.445, 6.451, 15.793], [-10.484, 5.298, 15.689], [-8.396, 5.098, 17.787], [-8.435, 8.151, 17.658], [-3.961, 6.338, 17.532], [-4.378, 3.305, 17.924], [-6.45, 5.113, 20.038], [-6.369, 2.007, 19.935], [-10.765, 6.493, 19.975], [-10.734, 3.424, 19.935], [-8.525, 6.456, 22.061], [-8.352, 3.398, 21.868], [-4.12, 8.073, 21.953], [-4.036, 5.002, 21.933], [-6.286, 6.51, 24.168], [-6.562, 3.489, 24.276], [-10.7, 1.989, 24.23], [-10.681, 5.045, 24.212]]}, "structure_relaxed_in_r2scan": {"lattice_angstrom": [[0.0, 6.115, 0.0], [-8.647, 0.0, 0.0], [-3.537, 2.376, 44.364]], "species": ["Sn", "Sn", "Sn", "Sn", "Sn", "Sn", "Sn", "Te", "Te", "Zn", "Te", "Zn", "Zn", "Te", "Te", "Zn", "Te", "Zn", "Te", "Zn", "Te", "Zn", "Te", "Te", "Zn", "Zn", "Te", "Te", "Zn", "Zn", "Te", "Te", "Zn", "Zn", "Te", "Te", "Zn", "Zn", "Te", "Te", "Zn", "Zn", "Te", "Te", "Zn", "Zn", "Zn", "Te", "Zn", "Te", "Zn", "Zn", "Te", "Te", "Te", "Te", "Sn", "Sn", "Sn", "Sn", "Sn", "Sn", "Sn", "Sn", "Sn", "Sn", "Sn", "Sn", "Sn", "Sn", "Sn", "Sn", "Sn", "Sn", "Sn", "Sn", "Sn", "Sn", "Sn"], "cartesian_positions_angstrom": [[-0.864, 7.143, -18.399], [-5.125, 5.649, -18.293], [-0.809, 4.09, -18.03], [-5.138, 2.694, -18.101], [-4.196, 0.453, -15.729], [-1.384, 1.199, -15.589], [-6.332, 2.352, -14.995], [-0.074, 5.079, -14.328], [-4.318, 4.327, -13.959], [-1.885, 3.221, -13.931], [-6.483, 1.544, -11.964], [-8.667, 6.168, -11.913], [-4.379, 6.093, -11.844], [-2.193, 1.559, -11.824], [-8.644, 4.583, -9.777], [-6.474, 3.061, -9.778], [-4.322, 4.591, -9.686], [-2.165, 3.073, -9.673], [-6.497, 1.542, -7.589], [-8.635, 6.095, -7.591], [-2.152, 1.515, -7.545], [-4.338, 6.142, -7.546], [-4.324, 4.586, -5.405], [0.0, 4.586, -5.405], [-2.162, 3.057, -5.405], [-6.486, 3.057, -5.405], [-2.162, 1.529, -3.243], [-6.486, 1.529, -3.243], [0.0, 0.0, -3.243], [-4.324, 0.0, -3.243], [0.0, 4.586, -1.081], [-4.324, 4.586, -1.081], [-6.486, 3.057, -1.081], [-2.162, 3.057, -1.081], [-6.486, 1.529, 1.081], [-2.162, 1.529, 1.081], [-4.324, 0.0, 1.081], [0.0, 0.0, 1.081], [-4.324, 4.586, 3.243], [0.0, 4.586, 3.243], [-2.162, 3.057, 3.243], [-6.486, 3.057, 3.243], [-2.162, 1.529, 5.405], [-6.486, 1.529, 5.405], [0.0, 0.0, 5.405], [-4.324, 0.0, 5.405], [-6.484, 3.048, 7.572], [-4.329, 4.582, 7.568], [-2.17, 3.065, 7.567], [-0.001, 4.577, 7.558], [-4.364, 6.065, 9.75], [0.027, 6.162, 9.665], [-6.473, 1.563, 9.748], [-2.181, 1.522, 9.728], [0.013, 4.642, 11.913], [-4.328, 4.955, 12.132], [-6.399, 2.84, 12.619], [-2.271, 2.828, 12.447], [-8.699, 6.899, 13.934], [-6.284, 3.511, 15.735], [-10.656, 2.214, 15.927], [-6.292, 6.516, 15.704], [-10.438, 5.141, 15.665], [-8.158, 5.045, 17.611], [-8.149, 8.088, 17.579], [-3.798, 6.373, 17.407], [-4.241, 3.311, 17.887], [-6.417, 5.094, 20.076], [-6.424, 2.01, 20.036], [-10.738, 6.538, 19.983], [-10.745, 3.493, 19.976], [-8.394, 6.586, 21.906], [-8.386, 3.513, 21.828], [-4.01, 8.056, 21.78], [-3.98, 5.005, 21.865], [-6.648, 6.544, 24.367], [-6.826, 3.528, 24.352], [-11.08, 1.844, 24.36], [-11.02, 4.972, 24.429]]}}], "notes_on_the_results": {"notes": ["in cells 1, 2 and 4 the two interfaces together are rich in the semiconductor's anions, as the search could choose among a face's endings and add atoms; a real contact with fewer to draw on could have another barrier", "the search could add or remove atoms at the chemical potentials given, as if from a reservoir, and the interface energy includes what that gained; had the two crystals been their only source, with pure elements left over, the same cells would give 0.68 J/m², or less if those elements reacted in turn", "the calculated gap is 0.2 to 0.4 eV narrower than the measured one"]}, "run_times": ["structure search with the learned potential PET-MAD, 5 runs (79 to 160 atoms): 370 to 725 s each on 16 vCPUs (AMD EPYC).", "r²SCAN relaxation in our DFT code, 3 runs (79 to 105 atoms): 78 to 285 s each on 16 vCPUs (AMD EPYC).", "r²SCAN single point in our DFT code (105 atoms): 361 s on 16 vCPUs (AMD EPYC).", "r²SCAN single point in our DFT code, 2 runs (79 to 99 atoms): 96 to 278 s each on 16 vCPUs (AMD EPYC).", "r²SCAN relaxation in our DFT code (160 atoms): 123 s on 60 vCPUs (Intel Xeon).", "r²SCAN single point in our DFT code (160 atoms): 200 s on 60 vCPUs (Intel Xeon)."]}